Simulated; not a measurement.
{"formula": "ScCu", "space_group": "Cmcm", "property": "plasma frequency and Fermi velocity", "method": {"name": "r²SCAN", "program": "The DFT code and BoltzTraP2 26.3.1", "known_error": "In our tests on 28 metals, its plasma frequencies missed the measured ones by 13% in the median and were mostly too high, most of all in the magnets Fe and FeSn, at 1.7 and 2.6 times the measured."}, "notes": ["BoltzTraP2 interpolated the bands from 478 irreducible k-points. The sums over the Fermi surface are at 300 K, without spin–orbit coupling. The plasma frequency is Drude's, unscreened. All electrons are taken to have one mean free path λ, which isn't calculated. Correlations that make electrons heavier are left out."], "values": {"plasma_frequency_eV": 3.48, "rms_fermi_velocity_1e5_m_per_s": 3.15, "resistivity_times_mean_free_path_1e-16_ohm_m2": 13.9, "lowest_plasma_frequency_eV": 2.8, "highest_plasma_frequency_eV": 3.86, "resistivity_times_mean_free_path_along_best_axis_1e-16_ohm_m2": 12.1, "resistivity_times_mean_free_path_along_worst_axis_1e-16_ohm_m2": 18.1}, "structure": {"cell": {"a": 3.27, "b": 9.97, "c": 4.299}, "sites": [["Sc", "4c", 0, 0.1417, 0.25], ["Cu", "4c", 0, 0.425, 0.25]], "relaxed_in": "r²SCAN", "starting_structure": "a calculated one from the Alexandria database"}, "ground_state": {"method": "r²SCAN", "program": "dft", "energy_above_hull_meV_per_atom": 31, "magnetic_order": "none"}, "notes_on_the_results": {"notes": ["The plasma frequency is 3.86 eV along a, 3.69 along c and 2.80 along b, with a root mean square of 3.48. On their own k-mesh, these sums have 0.82 states per eV and atom at the Fermi level.", "The resistivity times λ is 12.1 × 10⁻¹⁶ Ω m² along c, 13.0 along a and 18.1 along b, with a harmonic mean of 13.9.", "The remaining notes are on the crystal's structure and ground state.", "The crystal lies 31 meV per atom above another structure of this formula, a measured one (COD 1523972) in space group Pm-3m."]}, "run_times": {"this_property": ["r²SCAN single point with band energies, 3 runs (4 atoms, 576 k-points): from 13 s (bands at 192 k-points) to 15 s (bands at 320 k-points) on 4 vCPUs (Intel Xeon), summing to 43 s.", "BoltzTraP2, band interpolation and Boltzmann transport, 2 runs (4 atoms, 4 bands): 3 s (192 irreducible k-points) and 4 s (478 irreducible k-points) on 4 vCPUs (AMD EPYC).", "Together these used 3.3 vCPU-minutes."]}}